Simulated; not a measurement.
{"formula": "Sr2YFe2AlO7", "space_group": "Ima2", "property": "relaxed structure and formation energy", "method": {"name": "r²SCAN+U (U = 2.5 eV on Fe)", "program": "dft", "known_error": "On oxides and halides with a U in our tests, it missed measured formation enthalpies by 0.03 eV per atom and volumes by 1% on average. Its competing phases and elements may have used any of our builds. Put on one zero, their energies agreed within 0.13 meV per atom in nine of ten, but about one magnetic run in fifty ended in another state."}, "notes": ["A learned potential took the relaxation's first steps, and DFT finished it. No distortion of lower symmetry was looked for, except any that an order of spins or orbitals brings, so the crystal may be unstable against one.", "The hull is built from a list of measured and predicted phases of these elements, in the same method. Most of those were relaxed by a learned potential and then loosely by DFT, which in a few left the potential's cell as it was.", "The energies of the metals with a U, and of O₂, F₂ and Cl₂, each have a shift that is fitted to measured formation enthalpies.", "A label such as O1 counts that element's sites, in the structure's order.", "In our tests on oxides, the gap in r²SCAN with a U missed measured ones by 0.5 eV on average, and was about as often too wide as too narrow.", "r²SCAN+U can choose the wrong magnetic order, or give one to a crystal that really has none."], "caution": "Some of these results are doubtful; see the notes after them.", "values": {"formation_energy_eV_per_atom": -2.813, "energy_above_hull_meV_per_atom": 62, "band_gap_eV": 1.82, "gap_is_direct": false, "least_direct_gap_eV": 2.02, "density_g_per_cm3": 4.91, "volume_Å3_per_atom": 13.39, "magnetic_order": "antiferromagnetic", "kind_of_order_is_decided_in_this_method": true, "net_moment_μB_per_formula_unit": 0.0, "dimensions_of_bonding": 3, "is_polar": true, "nearest_neighbours_Å": {"Al–O": 1.74, "Fe–O": 1.95, "Y–O": 2.25, "Sr–O": 2.43}, "neighbours": {"Sr": "8 O (5 at 2.43 to 2.62 and 3 at 3.00 to 3.05 Å) [1 more O at 3.33 Å]", "Y": "8 O (4 at 2.25 to 2.26 and 4 at 2.61 to 2.87 Å) [distorted YO₈ cube]", "Fe": "5 O at 1.95 to 2.23 Å [FeO₅ square pyramid]", "Al": "4 O (2 at 1.74, 1 at 1.79 and 1 at 1.80 Å) [AlO₄ tetrahedron, angles 106 to 121°]", "O1": "2 Al at 1.79 and 1.80 Å (148° apart) and 2 Sr at 2.58 Å", "O2": "2 Fe at 1.95 and 2.20 Å, 2 Y at 2.26 and 2.61 Å and 2 Sr at 2.59 and 3.00 Å", "O3": "2 Fe at 1.96 and 2.06 Å, 2 Y at 2.25 and 2.87 Å and 2 Sr at 2.55 and 3.01 Å", "O4": "1 Al at 1.74 Å, 1 Fe at 2.23 Å and 3 Sr (1 at 2.43, 1 at 2.62 and 1 at 3.05 Å)"}, "shortest_distances_of_other_pairs_Å": {"Sr–Fe": 3.18, "Y–Fe": 3.21, "Sr–Al": 3.31, "Sr–Y": 3.41, "Al–Al": 3.44, "Fe–Fe": 3.55, "Fe–Al": 3.71, "Sr–Sr": 3.82, "Y–Y": 3.99}, "lowest_mixture_of_other_formulas": [{"formula": "Sr2Fe2O5", "space_group": "Ima2", "share_of_atoms": 0.375, "formation_energy_eV_per_atom": -2.415}, {"formula": "Sr3Al4O9", "space_group": "P-1", "share_of_atoms": 0.308, "formation_energy_eV_per_atom": -3.38, "structure_is_by_analogy": true}, {"formula": "Y2O3", "space_group": "Ia-3", "share_of_atoms": 0.176, "formation_energy_eV_per_atom": -3.96, "structure_is_from": "the Materials Project"}, {"formula": "Sr2YFe3O8", "space_group": "P4/mmm", "share_of_atoms": 0.09, "formation_energy_eV_per_atom": -2.584, "structure_is_from": "the Materials Project"}, {"formula": "Fe", "share_of_atoms": 0.051}], "energy_above_that_mixture_meV_per_atom": 62}, "structure": {"cell": {"a": 21.856, "b": 5.763, "c": 5.529}, "sites": [["Sr", "8c", 0.1558, 0.0207, 0], ["Y", "4a", 0, 0, 0.0243], ["Fe", "8c", 0.0812, 0.5049, 1.0072], ["Al", "4b", 0.25, 0.5719, 0.0086], ["O", "4b", 0.25, 0.6803, 0.3119], ["O", "8c", 0.063, 0.2017, 0.7775], ["O", "8c", 0.0724, 0.7037, 0.7208], ["O", "8c", 0.1806, 0.0693, 0.4604]], "relaxed_in": "r²SCAN+U (U = 2.5 eV on Fe)", "before_relaxation": {"source": "a calculated one from the Materials Project", "space_group": "Ima2", "cell": {"a": 22.109, "b": 5.86, "c": 5.6}, "sites": [["Sr", "8c", 0.1557, 0.0293, 0], ["Y", "4a", 0, 0, 0.0069], ["Fe", "8c", 0.0822, 0.5067, 0.9978], ["Al", "4b", 0.25, 0.5788, 0.0131], ["O", "4b", 0.25, 0.6706, 0.3225], ["O", "8c", 0.0645, 0.1987, 0.7729], ["O", "8c", 0.0714, 0.6977, 0.7041], ["O", "8c", 0.1809, 0.0632, 0.459]]}}, "notes_on_the_results": {"notes": ["In a separate calculation of its elastic constants at 0 K, a strain lowered the structure's energy, so it came out mechanically unstable. These values are for it undistorted.", "Through its 8 O, Sr shares faces with 2 Sr, 1 Y and 3 Fe, edges with 1 Fe and 1 Al, and corners with 5 Sr, 4 Y and 3 Al. Through its 8 O, Y shares faces with 2 Sr, edges with 4 Y and 8 Fe, and corners with 8 Sr. Through its 5 O, Fe shares faces with 3 Sr, edges with 1 Sr and 4 Y, and corners with 4 Fe (Fe–O–Fe 153 to 158°) and 1 Al. Through its 4 O, Al shares edges with 2 Sr, and corners with 6 Sr, 2 Fe and 2 Al (Al–O–Al 148°).", "The formation energy is relative to fcc Sr (ferromagnetic in r²SCAN, unlike the real metal; the moments lower that metal by about 8 meV per Sr atom), hcp Y (ferromagnetic in r²SCAN, unlike the real metal; the moments lower that metal by about 40 meV per Y atom), Fe's fitted energy, fcc Al and O₂'s fitted energy.", "No other structure of this formula was found to lie lower.", "The lowest calculated mixture of competing phases rests on the fitted energy of Fe, with which that metal's compounds are usually off by 0.1 eV for each of its atoms, and seldom by over 0.3. Alloys and other metal-rich compounds of Fe are left out in r²SCAN+U, and one of them might lower the mixture.", "Occupations of the d shells' natural orbitals, out of 1 for each spin, with U = 2.5 eV on Fe: Fe, majority 1.00 × 2, 0.99 × 2, 0.97 and minority 0.95, 0.18, 0.07, 0.06 × 2.", "The electrons with a U may settle in several states, and this is the lowest that a search found in this cell.", "The band gap is indirect, from the zone-boundary point k = (0.5, 0.5, 0) to Γ. The least direct gap lies at Γ. Here k is in the reciprocal axes of the conventional cell."]}, "run_times": {"relaxation_and_ground_state": ["The learned potential PET-OMat, first guess at the structure, which DFT may not use (26 atoms): 10 s on 4 vCPUs (AMD EPYC).", "r²SCAN+U single point, 3 runs (26 atoms, 32 k-points, spin-polarised): from 28 s to 50 s (light settings) on 4 vCPUs, summing to 2.1 min.", "r²SCAN+U single point, 4 runs (spin-polarised): from 13 s (26 atoms, 36 k-points) to 28 s (52 atoms, 16 k-points, light settings) on 16 vCPUs (AMD EPYC), summing to 87 s.", "r²SCAN+U search for the lowest filling of the orbitals, 2 runs (26 atoms, 9 k-points, spin-polarised, light settings): 40 s to 4.2 min each on 4 vCPUs.", "r²SCAN+U relaxation (26 atoms, 32 k-points, spin-polarised, 7 steps): 7 s on one H100 GPU.", "r²SCAN+U single point, 4 runs (26 atoms, light settings): from 18 s (32 k-points) to 34 s (24 k-points, spin-polarised) on 4 vCPUs (AMD EPYC), summing to 1.9 min.", "r²SCAN+U single point, 12 runs (spin-polarised): from 13 s (26 atoms, 32 k-points, light settings) to 54 s (26 atoms, 147 k-points) on 16 vCPUs (AMD EPYC), summing to 5.6 min.", "r²SCAN+U relaxation (26 atoms, 32 k-points, spin-polarised, 7 steps): 41 s on 16 vCPUs (AMD EPYC).", "r²SCAN+U single point with band energies, 2 runs (26 atoms, 147 k-points, spin-polarised): 53 s (bands at 25 k-points) and 86 s (bands at 68 k-points) on 16 vCPUs (AMD EPYC).", "Together these used 3.3 vCPU-hours and 7 s of an H100."]}}